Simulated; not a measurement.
{"formula": "EuF3", "space_group": "P-3m1", "property": "magnetic ground state among collinear orders", "method": {"name": "r²SCAN", "program": "dft", "known_error": "On compounds whose moments are Eu's in our tests, it told rightly whether a magnet has a net moment or is an antiferromagnet in 40 of 65, gave a net moment to 25 of the 51 antiferromagnets, and gave moments to all 6 that have no magnetic order. Its competing phases and elements may have used any of our builds. Put on one zero, their energies agreed within 0.13 meV per atom in nine of ten, but about one magnetic run in fifty ended in another state."}, "notes": ["The moments are spins alone, and a site's is that within a sphere whose radius is about 0.4 of its atom's shortest bond.", "r²SCAN puts Eu's filled 4f levels too high, which narrows the gap of a compound of divalent Eu or closes it, and its volume can be 5% too small. It also binds trivalent Eu too weakly, by about 0.6 eV for each Eu atom beyond its usual error, in our test against measurement.", "Beside the open 4f shell of trivalent Ce, Eu or Yb, the gap in r²SCAN usually opens at the 4f levels, and was 4 to 8 times too narrow in our tests on five oxides."], "caution": "Some of these results are doubtful; see the notes after them.", "structure": {"cell": {"a": 4.016, "c": 4.449}, "sites": [["Eu", "1a", 0, 0, 0], ["F", "1b", 0, 0, 0.5], ["F", "2d", "1/3", "2/3", 0.1121]], "relaxed_in": "r²SCAN", "starting_structure": "a guess, made by putting other elements into another crystal's structure, and relaxing or resizing it with learned potentials"}, "values": {"magnetic_order": "ferromagnetic", "kind_of_order_is_decided_in_this_method": false, "net_moment_μB_per_formula_unit": 6.0, "magnetisation_T": 1.13, "site_moments_μB": {"Eu": 5.88}, "list_of_orders": [{"order": "spins opposed in 2/3 of the Eu–Eu pairs at 4.02 Å, none at 4.45 Å and 2/3 at 6.96 Å", "energy_meV_per_magnetic_atom": 0.0}, {"order": "spins opposed in 2/3 of the Eu–Eu pairs at 4.02 Å, none at 4.45 Å and 1/3 at 6.96 Å", "energy_meV_per_magnetic_atom": 0.0}, {"order": "spins opposed in 1/3 of the Eu–Eu pairs at 4.02 Å, none at 4.45 Å and 2/3 at 6.96 Å", "energy_meV_per_magnetic_atom": 0.0}, {"order": "parallel spins", "energy_meV_per_magnetic_atom": 0}, {"order": "spins opposed in 2/3 of the Eu–Eu pairs at 4.02 Å, all at 4.45 Å and 2/3 at 6.96 Å", "energy_meV_per_magnetic_atom": 1.9}]}, "ground_state": {"method": "r²SCAN", "program": "dft", "energy_above_hull_meV_per_atom": 45}, "notes_on_the_results": {"notes": ["By their coarse meshes of k-points, the list's energies can be several meV off.", "The crystal lies 45 meV per atom above another structure of this formula, one built by analogy with a form of NdF₃, in space group P6_3cm.", "Another structure of this formula, a measured one (COD 1532444) in space group Pnma, lies 42 meV per atom below the crystal.", "Its Eu has a moment of about 6 μB, which marks it as trivalent, or nearly so. The real trivalent ion has no moment in its ground state, since its orbital moment, which is left out here, cancels its spin. r²SCAN also puts its one empty majority-spin 4f level at or just above the Fermi level, which closes any real gap or makes it far too narrow.", "The magnetic order is undecided, since the lowest states are too close to rank with confidence. One of them has opposed spins and no net moment, and the values are for another. The pairs that F bridges at over 140° are Eu–F–Eu at 4.45 Å (180°).", "This is the lowest state found from seven collinear starts. The list's distances and energies, per Eu, are from rougher runs with fewer k-points, on the structure relaxed from parallel spins. With the full k-points, and relaxed only where that promised a gain, the best other state lies within 0.1 meV per Eu of it. The gap depends on the order: in r²SCAN and on the same k-points, another state, with opposed spins and no net moment, has a gap that is 0.08 eV wider. In the rougher runs, an opposed order at +1.9 meV per Eu has a gap in r²SCAN that is 0.28 eV wider than parallel spins'. The list leaves out further states, from +1.9 up."]}}